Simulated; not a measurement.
{"formula": "SrGe2O5", "space_group": "Cmce", "property": "infrared spectrum", "method": {"name": "r²SCAN, from the harmonic vibrations at Γ and the Born charges", "program": "dft", "known_error": "In our tests of r²SCAN on 200 measured infrared and Raman lines of 41 crystals, half of the frequencies were within 1.6% and nine in ten within 7%, soft ones worst, but no intensity was compared with a measurement."}, "notes": ["By symmetry, the optical modes are 14Ag + 10B1g + 9B2g + 15B3g, seen in Raman spectra alone; 14B1u + 13B2u + 9B3u, seen in infrared spectra alone; and 9Au, seen in neither.", "Only a few kinds of bond are examined in naming a mode's motion, so it may also stretch others.", "The lines are at their harmonic, transverse frequencies. Stability away from Γ wasn't calculated. Intensities are areas, averaged over directions and for a mole of the formula as it's written. A relative one has the largest as 100, and is null where symmetry forbids the line. Brackets give the direction of the field that is absorbed. Only the main shares of the kinetic energy are given.", "The remaining notes are on the crystal's structure and ground state.", "The gap in r²SCAN is typically 20 to 30% too narrow, by our tests."], "caution": "Some of these results are doubtful; see the notes after them.", "structure": {"cell": {"a": 5.463, "b": 9.726, "c": 13.768}, "sites": [["Sr", "8f", 0, 0.162, 0.0833], ["Ge", "8f", 0, 0.0052, 0.6365], ["Ge", "8f", 0, 0.1735, 0.8214], ["O", "8e", 0.25, 0.2501, 0.25], ["O", "8f", 0, 0.0046, 0.7623], ["O", "8f", 0, 0.1672, 0.4059], ["O", "16g", 0.2419, 0.0935, 0.9126]], "relaxed_in": "r²SCAN", "starting_structure": "a calculated one from the Open Quantum Materials Database"}, "values": {"infrared_active_lines": 36, "strongest_line_cm-1": 662, "its_intensity_km_per_mol": 582, "total_intensity_km_per_mol": 5143, "highest_polar_longitudinal_frequency_cm-1": 897, "lines": [{"frequency_cm-1": 47, "symmetry": "Ag", "relative_intensity": null, "raman_active": true, "kinetic_energy": "Ge 53%, O 26%, Sr 21%"}, {"frequency_cm-1": 51, "symmetry": "B1g", "relative_intensity": null, "raman_active": true, "kinetic_energy": "Ge 50%, O 32%, Sr 18%"}, {"frequency_cm-1": 59, "symmetry": "B1g", "relative_intensity": null, "raman_active": true, "kinetic_energy": "O 83%"}, {"frequency_cm-1": 77, "symmetry": "B1u (∥ c)", "relative_intensity": 0, "raman_active": false, "kinetic_energy": "Sr 52%, Ge 34%"}, {"frequency_cm-1": 83, "symmetry": "Au", "relative_intensity": null, "raman_active": false, "kinetic_energy": "Sr 64%, Ge 27%"}, {"frequency_cm-1": 92, "symmetry": "B3u (∥ a)", "relative_intensity": 6, "raman_active": false, "kinetic_energy": "O 80%"}, {"frequency_cm-1": 95, "symmetry": "B1u (∥ c)", "relative_intensity": 30, "raman_active": false, "kinetic_energy": "Sr 70%, O 15%"}, {"frequency_cm-1": 96, "symmetry": "B3g", "relative_intensity": null, "raman_active": true, "kinetic_energy": "Sr 67%, Ge 21%"}, {"frequency_cm-1": 101, "symmetry": "B3g", "relative_intensity": null, "raman_active": true, "kinetic_energy": "Ge 49%, Sr 31%, O 20%"}, {"frequency_cm-1": 101, "symmetry": "Ag", "relative_intensity": null, "raman_active": true, "kinetic_energy": "Sr 96%"}, {"frequency_cm-1": 106, "symmetry": "B2g", "relative_intensity": null, "raman_active": true, "kinetic_energy": "Sr 59%, Ge 31%"}, {"frequency_cm-1": 117, "symmetry": "B3g", "relative_intensity": null, "raman_active": true, "kinetic_energy": "Ge 45%, Sr 41%"}, {"frequency_cm-1": 122, "symmetry": "B2u (∥ b)", "relative_intensity": 3, "raman_active": false, "kinetic_energy": "Sr 84%"}, {"frequency_cm-1": 134, "symmetry": "B2u (∥ b)", "relative_intensity": 22, "raman_active": false, "kinetic_energy": "Sr 78%"}, {"frequency_cm-1": 135, "symmetry": "B1u (∥ c)", "relative_intensity": 0, "raman_active": false, "kinetic_energy": "Sr 46%, Ge 31%, O 23%"}, {"frequency_cm-1": 139, "symmetry": "B3g", "relative_intensity": null, "raman_active": true, "kinetic_energy": "Sr 57%, Ge 25%, O 18%"}, {"frequency_cm-1": 140, "symmetry": "Ag", "relative_intensity": null, "raman_active": true, "kinetic_energy": "Sr 77%"}, {"frequency_cm-1": 144, "symmetry": "B3u (∥ a)", "relative_intensity": 21, "raman_active": false, "kinetic_energy": "Sr 64%, O 23%"}, {"frequency_cm-1": 146, "symmetry": "B1g", "relative_intensity": null, "raman_active": true, "kinetic_energy": "Sr 70%, O 22%"}, {"frequency_cm-1": 156, "symmetry": "B2g", "relative_intensity": null, "raman_active": true, "kinetic_energy": "O 65%, Sr 19%, Ge 16%"}, {"frequency_cm-1": 169, "symmetry": "Au", "relative_intensity": null, "raman_active": false, "kinetic_energy": "Ge 36%, O 32%, Sr 32%"}, {"frequency_cm-1": 177, "symmetry": "B2g", "relative_intensity": null, "raman_active": true, "kinetic_energy": "O 53%, Ge 26%, Sr 21%"}, {"frequency_cm-1": 184, "symmetry": "B1g", "relative_intensity": null, "raman_active": true, "kinetic_energy": "O 84%"}, {"frequency_cm-1": 185, "symmetry": "B2u (∥ b)", "relative_intensity": 4, "raman_active": false, "kinetic_energy": "Ge 72%, O 20%"}, {"frequency_cm-1": 189, "symmetry": "Ag", "relative_intensity": null, "raman_active": true, "kinetic_energy": "Ge 76%, O 22%"}, {"frequency_cm-1": 203, "symmetry": "Au", "relative_intensity": null, "raman_active": false, "kinetic_energy": "O 87%"}, {"frequency_cm-1": 203, "symmetry": "B3u (∥ a)", "relative_intensity": 17, "raman_active": false, "kinetic_energy": "O 89%"}, {"frequency_cm-1": 241, "symmetry": "B1u (∥ c)", "relative_intensity": 1, "raman_active": false, "kinetic_energy": "Ge 59%, O 39%"}, {"frequency_cm-1": 246, "symmetry": "B3g", "relative_intensity": null, "raman_active": true, "kinetic_energy": "Ge 59%, O 38%"}, {"frequency_cm-1": 247, "symmetry": "B2u (∥ b)", "relative_intensity": 0, "raman_active": false, "kinetic_energy": "Ge 68%, O 32%"}, {"frequency_cm-1": 248, "symmetry": "Ag", "relative_intensity": null, "raman_active": true, "kinetic_energy": "Ge 67%, O 32%"}, {"frequency_cm-1": 251, "symmetry": "B3g", "relative_intensity": null, "raman_active": true, "kinetic_energy": "Ge 80%, O 19%"}, {"frequency_cm-1": 251, "symmetry": "B1g", "relative_intensity": null, "raman_active": true, "kinetic_energy": "O 55%, Ge 45%"}, {"frequency_cm-1": 253, "symmetry": "B1u (∥ c)", "relative_intensity": 0, "raman_active": false, "kinetic_energy": "Ge 77%, O 21%"}, {"frequency_cm-1": 259, "symmetry": "B3u (∥ a)", "relative_intensity": 70, "raman_active": false, "kinetic_energy": "O 70%, Ge 30%"}, {"frequency_cm-1": 277, "symmetry": "B1g", "relative_intensity": null, "raman_active": true, "kinetic_energy": "O 65%, Ge 35%"}, {"frequency_cm-1": 286, "symmetry": "B2u (∥ b)", "relative_intensity": 16, "raman_active": false, "kinetic_energy": "Ge 60%, O 39%"}, {"frequency_cm-1": 294, "symmetry": "B2g", "relative_intensity": null, "raman_active": true, "kinetic_energy": "Ge 54%, O 46%"}, {"frequency_cm-1": 295, "symmetry": "Ag", "relative_intensity": null, "raman_active": true, "kinetic_energy": "Ge 65%, O 34%"}, {"frequency_cm-1": 295, "symmetry": "Au", "relative_intensity": null, "raman_active": false, "kinetic_energy": "O 58%, Ge 42%"}, {"frequency_cm-1": 295, "symmetry": "B3u (∥ a)", "relative_intensity": 5, "raman_active": false, "kinetic_energy": "O 55%, Ge 44%"}, {"frequency_cm-1": 304, "symmetry": "B1u (∥ c)", "relative_intensity": 8, "raman_active": false, "kinetic_energy": "O 62%, Ge 37%"}, {"frequency_cm-1": 313, "symmetry": "Au", "relative_intensity": null, "raman_active": false, "kinetic_energy": "O 77%, Ge 23%"}, {"frequency_cm-1": 325, "symmetry": "B3g", "relative_intensity": null, "raman_active": true, "kinetic_energy": "O 70%, Ge 29%"}, {"frequency_cm-1": 335, "symmetry": "B2u (∥ b)", "relative_intensity": 60, "raman_active": false, "kinetic_energy": "O 70%, Ge 30%"}, {"frequency_cm-1": 336, "symmetry": "B2g", "relative_intensity": null, "raman_active": true, "kinetic_energy": "O 88%"}, {"frequency_cm-1": 344, "symmetry": "B3u (∥ a)", "relative_intensity": 68, "raman_active": false, "kinetic_energy": "O 84%, Ge 16%"}, {"frequency_cm-1": 357, "symmetry": "B1g", "relative_intensity": null, "raman_active": true, "kinetic_energy": "O 86%"}, {"frequency_cm-1": 357, "symmetry": "Ag", "relative_intensity": null, "raman_active": true, "kinetic_energy": "O 76%, Ge 23%"}, {"frequency_cm-1": 373, "symmetry": "B2g", "relative_intensity": null, "raman_active": true, "kinetic_energy": "O 87%"}, {"frequency_cm-1": 400, "symmetry": "B1u (∥ c)", "relative_intensity": 39, "raman_active": false, "kinetic_energy": "O 73%, Ge 26%"}, {"frequency_cm-1": 406, "symmetry": "Ag", "relative_intensity": null, "raman_active": true, "kinetic_energy": "O 86%", "motion": "stretches Ge–O"}, {"frequency_cm-1": 409, "symmetry": "Au", "relative_intensity": null, "raman_active": false, "kinetic_energy": "O 70%, Ge 30%"}, {"frequency_cm-1": 411, "symmetry": "B3g", "relative_intensity": null, "raman_active": true, "kinetic_energy": "O 97%", "motion": "stretches Ge–O"}, {"frequency_cm-1": 411, "symmetry": "B1g", "relative_intensity": null, "raman_active": true, "kinetic_energy": "O 96%", "motion": "stretches Ge–O"}, {"frequency_cm-1": 423, "symmetry": "B3g", "relative_intensity": null, "raman_active": true, "kinetic_energy": "O 81%, Ge 19%"}, {"frequency_cm-1": 439, "symmetry": "B2g", "relative_intensity": null, "raman_active": true, "kinetic_energy": "O 72%, Ge 28%"}, {"frequency_cm-1": 442, "symmetry": "B3u (∥ a)", "relative_intensity": 0, "raman_active": false, "kinetic_energy": "O 99%", "motion": "stretches Ge–O"}, {"frequency_cm-1": 452, "symmetry": "Au", "relative_intensity": null, "raman_active": false, "kinetic_energy": "O 87%"}, {"frequency_cm-1": 457, "symmetry": "B2u (∥ b)", "relative_intensity": 23, "raman_active": false, "kinetic_energy": "O 80%, Ge 20%", "motion": "stretches Ge–O"}, {"frequency_cm-1": 460, "symmetry": "B1u (∥ c)", "relative_intensity": 2, "raman_active": false, "kinetic_energy": "O 97%", "motion": "stretches Ge–O"}, {"frequency_cm-1": 473, "symmetry": "B1u (∥ c)", "relative_intensity": 88, "raman_active": false, "kinetic_energy": "O 84%, Ge 16%", "motion": "stretches Ge–O"}, {"frequency_cm-1": 489, "symmetry": "Ag", "relative_intensity": null, "raman_active": true, "kinetic_energy": "O 71%, Ge 29%"}, {"frequency_cm-1": 491, "symmetry": "B2u (∥ b)", "relative_intensity": 67, "raman_active": false, "kinetic_energy": "O 77%, Ge 23%"}, {"frequency_cm-1": 521, "symmetry": "B2g", "relative_intensity": null, "raman_active": true, "kinetic_energy": "O 97%"}, {"frequency_cm-1": 523, "symmetry": "Au", "relative_intensity": null, "raman_active": false, "kinetic_energy": "O 97%"}, {"frequency_cm-1": 551, "symmetry": "B3g", "relative_intensity": null, "raman_active": true, "kinetic_energy": "O 82%, Ge 18%", "motion": "stretches Ge–O"}, {"frequency_cm-1": 556, "symmetry": "B1u (∥ c)", "relative_intensity": 2, "raman_active": false, "kinetic_energy": "O 80%, Ge 20%", "motion": "stretches Ge–O"}, {"frequency_cm-1": 560, "symmetry": "B2u (∥ b)", "relative_intensity": 6, "raman_active": false, "kinetic_energy": "O 87%", "motion": "stretches Ge–O"}, {"frequency_cm-1": 570, "symmetry": "Ag", "relative_intensity": null, "raman_active": true, "kinetic_energy": "O 92%", "motion": "stretches Ge–O"}, {"frequency_cm-1": 590, "symmetry": "B3g", "relative_intensity": null, "raman_active": true, "kinetic_energy": "O 85%", "motion": "stretches Ge–O"}, {"frequency_cm-1": 613, "symmetry": "B2u (∥ b)", "relative_intensity": 13, "raman_active": false, "kinetic_energy": "O 86%", "motion": "stretches Ge–O"}, {"frequency_cm-1": 617, "symmetry": "Ag", "relative_intensity": null, "raman_active": true, "kinetic_energy": "O 83%, Ge 17%", "motion": "stretches Ge–O"}, {"frequency_cm-1": 619, "symmetry": "B3u (∥ a)", "relative_intensity": 51, "raman_active": false, "kinetic_energy": "O 81%, Ge 19%", "motion": "stretches Ge–O"}, {"frequency_cm-1": 619, "symmetry": "B1g", "relative_intensity": null, "raman_active": true, "kinetic_energy": "O 82%, Ge 18%", "motion": "stretches Ge–O"}, {"frequency_cm-1": 625, "symmetry": "Au", "relative_intensity": null, "raman_active": false, "kinetic_energy": "O 82%, Ge 18%", "motion": "stretches Ge–O"}, {"frequency_cm-1": 625, "symmetry": "B2g", "relative_intensity": null, "raman_active": true, "kinetic_energy": "O 82%, Ge 18%", "motion": "stretches Ge–O"}, {"frequency_cm-1": 647, "symmetry": "B3g", "relative_intensity": null, "raman_active": true, "kinetic_energy": "O 83%, Ge 17%", "motion": "stretches Ge–O"}, {"frequency_cm-1": 648, "symmetry": "B1u (∥ c)", "relative_intensity": 0, "raman_active": false, "kinetic_energy": "O 83%, Ge 17%", "motion": "stretches Ge–O"}, {"frequency_cm-1": 651, "symmetry": "Ag", "relative_intensity": null, "raman_active": true, "kinetic_energy": "O 83%, Ge 17%", "motion": "stretches Ge–O"}, {"frequency_cm-1": 653, "symmetry": "B2u (∥ b)", "relative_intensity": 91, "raman_active": false, "kinetic_energy": "O 83%, Ge 17%", "motion": "stretches Ge–O"}, {"frequency_cm-1": 661, "symmetry": "B1g", "relative_intensity": null, "raman_active": true, "kinetic_energy": "O 94%", "motion": "stretches Ge–O"}, {"frequency_cm-1": 662, "symmetry": "B3u (∥ a)", "relative_intensity": 100, "raman_active": false, "kinetic_energy": "O 94%", "motion": "stretches Ge–O"}, {"frequency_cm-1": 738, "symmetry": "B1u (∥ c)", "relative_intensity": 0, "raman_active": false, "kinetic_energy": "O 93%", "motion": "stretches Ge–O"}, {"frequency_cm-1": 742, "symmetry": "B3g", "relative_intensity": null, "raman_active": true, "kinetic_energy": "O 94%", "motion": "stretches Ge–O"}, {"frequency_cm-1": 759, "symmetry": "B2u (∥ b)", "relative_intensity": 2, "raman_active": false, "kinetic_energy": "O 91%", "motion": "stretches Ge–O"}, {"frequency_cm-1": 760, "symmetry": "Ag", "relative_intensity": null, "raman_active": true, "kinetic_energy": "O 91%", "motion": "stretches Ge–O"}, {"frequency_cm-1": 783, "symmetry": "B1u (∥ c)", "relative_intensity": 0, "raman_active": false, "kinetic_energy": "O 98%", "motion": "stretches Ge–O"}, {"frequency_cm-1": 786, "symmetry": "B3g", "relative_intensity": null, "raman_active": true, "kinetic_energy": "O 99%", "motion": "stretches Ge–O"}, {"frequency_cm-1": 809, "symmetry": "B2u (∥ b)", "relative_intensity": 5, "raman_active": false, "kinetic_energy": "O 93%", "motion": "stretches Ge–O"}, {"frequency_cm-1": 811, "symmetry": "Ag", "relative_intensity": null, "raman_active": true, "kinetic_energy": "O 94%", "motion": "stretches Ge–O"}, {"frequency_cm-1": 853, "symmetry": "B1u (∥ c)", "relative_intensity": 62, "raman_active": false, "kinetic_energy": "O 91%", "motion": "stretches Ge–O"}, {"frequency_cm-1": 897, "symmetry": "B3g", "relative_intensity": null, "raman_active": true, "kinetic_energy": "O 86%", "motion": "stretches Ge–O"}]}, "ground_state": {"method": "r²SCAN", "program": "dft", "energy_above_hull_meV_per_atom": 19, "magnetic_order": "none"}, "notes_on_the_results": {"notes": ["The second strongest line, at 653 cm⁻¹, is 91% as strong as the strongest, so a small error could make them change places.", "The Born charges, as means over directions and each element's atoms, are 2.67 for Sr, 3.62 for Ge and −1.98 for O. A line's dipole needn't follow from the mean Born charges, since their principal values run from 2.87 to 4.48 for Ge and from −2.92 to −1.44 for O.", "The remaining notes are on the crystal's structure and ground state.", "Another structure of this formula, one built by analogy in space group P-1, lies 9 meV per atom below the crystal."]}, "run_times": {"this_property": ["r²SCAN DFPT Γ-point phonons, permittivity and Born charges with their ground state (32 atoms, 50 k-points, further k-points of its own for the field's response): 2.7 min on 16 vCPUs (AMD EPYC)."]}}